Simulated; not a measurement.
{"step": "the O vacancy + H₂ → 2 H on its cations", "site": "a vacancy of O", "place": "5.1 Å into the amorphous Al₂O₃ from interface 1, amorphous InGaZnO₄ under amorphous Al₂O₃", "stack": "amorphous Al₂O₃ on amorphous InGaZnO₄", "series": ["the reactions of one O vacancy (at O79, a vacancy of O) in a stack of amorphous Al₂O₃ on amorphous InGaZnO₄, by the reagent", "the step the O vacancy + H₂ → 2 H on its cations, at the O vacancy of amorphous Al₂O₃ in a stack of amorphous Al₂O₃ on amorphous InGaZnO₄, by its depth at interface 1, amorphous InGaZnO₄ under amorphous Al₂O₃", "the O vacancy + H₂ → 2 H on its cations, at the vacancy that O79 leaves in a stack of amorphous Al₂O₃ on amorphous InGa₃Zn₂O₈, and in stacks made from the same glass, by the channel's share of In among In and Ga"], "model": "The clean cell has 270 atoms and is 11.0 × 11.0 Å in the plane. It repeats 14 Å of amorphous InGaZnO₄ and 11 Å of amorphous Al₂O₃, with no vacuum. The periodic stack has 14 Å of amorphous InGaZnO₄ and 11 Å of amorphous Al₂O₃, with two abrupt interfaces and no hydrogen. Both glasses were melted and quenched together, with walls to keep their cations from mixing, on the learned potential NEP89, and then annealed on the learned potential PET-MAD, while a restraint kept the layers from polarising along the normal. This one was chosen from 8 that r²SCAN relaxed, by their energies, gaps, built-in fields and odd coordinations. r²SCAN aged it by keeping whichever of 630 local disturbances lowered it, and relaxed its atoms and its period at a fixed area. The disorder of so small a cell leaves a built-in field of about 0.4 V/nm in the amorphous InGaZnO₄, in r²SCAN. It is one model of many possible local structures.", "method": "Plane-wave PAW DFT in our DFT code, with waves that fade out about a cutoff of 510 eV and end at 561, the one k-point (¼, ¼, ¼) and 0.01 eV of Gaussian smearing. A model of springs sketched routes for this step, with its possible partners and the sides from which they meet. PET-MAD and another learned potential followed those, and proposed 4 routes. The meta-GGA r²SCAN took a single point at each one's top, and relaxed the ends of the lowest 1, with all atoms free in a fixed lattice. It ran a climbing-image nudged elastic band of five inner images on 1 of them. The values in the screened hybrid HSE06, the double range-separated hybrid HISS, r²SCAN+rVV10 and the GGA RPBE are single points on r²SCAN's structures. The periodic images of each stage's fitted dipole are removed by this study's own model of layered dielectrics. Every functional's start, top and end were solved with a search for lower electronic states. This is one step at one site of one model, and another mechanism can be lower. The energies have no vibrations, tunnelling or temperature.", "known_errors": "Against 10 measured activation energies of H₂'s reaction with dangling bonds and of the H's loss, with zero-point terms, HSE06 was 0.35 eV off on average (16% of their size). That missed our marks, but beat predicting no change between like cases. The others' mean misses were: HISS 0.36 eV (17%), r²SCAN 0.39 eV (18%). At the Si and Ge of a channel, its barriers counted from H₂ in the gas were on average 0.33 eV too low (21%), and its energies to free an H atom 0.48 eV too high (18%). Some of the measured barriers count from H₂ dissolved in the oxide, which could move that first error by 0.1 eV (6%) either way. Those are all in Si, SiGe, SiC or SiO₂, and no other material's, passivant's or step's energy was checked. In 162 cases drawn at random, a wider search from another seed found a top over 0.1 eV lower in r²SCAN for 11, by up to 1.05 eV (65% of its barrier). In 124 cases, VASP's r²SCAN barrier on the same structures differed by 0.01 eV on average (0.9%). A site alone was relaxed once from the clean stack's structure, with no search for lower forms. ", "notes": ["The hybrids' values are single points on r²SCAN's path.", "In HSE06, HISS, r²SCAN, r²SCAN+rVV10 and RPBE the start has two electrons in the stack's own bands, or on atoms further from the site. Its energy then may depend on this thin cell, so no barrier or reaction energy uses it.", "In HSE06, HISS, r²SCAN, r²SCAN+rVV10 and RPBE the top has an electron in the stack's own bands, or on atoms further from the site. Its energy then may depend on this thin cell, so no barrier or reaction energy uses it."], "conventions": "The reaction energy is the end's less the start's. Each is this route's own local minimum, with the reactants or the products side by side, and their lowest form can lie well under it. Atoms keep their numbers in the clean stack, but for added ones and the site's own H, which follow those, and z runs across the layers. Each near atom is given in one periodic image, so a bond may cross the cell's edge. An IAO charge is an atom's charge in our DFT code's intrinsic atomic orbitals.", "bonds_in_r²SCAN": {"broken": ["O62–Al154", "O82–Al176", "O97–Al165", "Al165–O222", "Al192–O216", "H271–H272"], "formed": ["O82–Al149", "O98–Al192", "Al154–H271", "Al161–H272", "Al165–H272"]}, "eV over the neutral site alone and H₂ in the gas": {"end": {"HSE06": -0.05, "HISS": -0.37, "r²SCAN": -0.13, "r²SCAN+rVV10": -0.2, "RPBE": 0.76}}, "paths": {"r²SCAN": {"note": "These energies are of the electronic state that the band followed. With the atoms unmoved, the search for lower states lowered the top by 0.43 eV. Only the start, top and end were searched.", "distance_along_it_angstrom": [0.0, 0.77, 1.49, 2.27, 2.95, 3.92, 4.76], "uncorrected_energy_eV": [0.0], "lengths_angstrom": {"O62–Al154": [1.98, 1.96, 1.97, 1.98, 2.39, 2.6, 2.64], "O82–Al149": [2.65, 2.65, 2.6, 2.34, 2.24, 2.14, 2.17], "O82–Al176": [2.14, 2.14, 2.21, 2.5, 2.57, 2.66, 2.64], "O97–Al165": [1.94, 1.94, 1.94, 1.93, 1.99, 2.54, 2.61], "O98–Al192": [2.7, 2.71, 2.71, 2.65, 2.52, 2.35, 1.93], "Al154–H271": [2.39, 2.29, 2.34, 2.21, 1.8, 1.61, 1.61], "Al156–H271": [2.1, 2.23, 2.31, 2.25, 2.08, 1.93, 1.96], "Al161–H272": [2.72, 2.65, 2.39, 2.28, 1.8, 1.7, 1.75], "Al165–O222": [2.05, 2.02, 2.04, 2.03, 2.09, 2.69, 2.93], "Al165–H272": [3.36, 2.74, 2.82, 2.67, 2.48, 1.64, 1.63], "Al174–H271": [2.49, 2.8, 3.15, 2.65, 2.52, 2.27, 2.15], "Al192–O216": [1.87, 1.87, 1.87, 1.88, 1.92, 1.98, 2.54], "H271–H272": [0.76, 0.75, 0.75, 0.75, 1.1, 1.71, 1.74]}}}, "hydrogen's_vibrations_in_r²SCAN": {"moving_atoms_with_all_others_held": ["H271", "H272"], "harmonic_modes_per_cm": {"start": [234, 410, 590, 630, 868, 4137], "top": [495, 690, 818, 827, 925, 1157], "end": [887, 935, 1032, 1432, 1797, 1931]}, "note": "The top's unstable mode needs atoms that are held here, so it isn't among these, and the top's zero-point term keeps a mode too many.", "zero_point_energy_to_add_eV": {"barrier": {"H": -0.121, "D": -0.086}, "reverse_barrier": {"H": -0.192, "D": -0.136}, "reaction_energy": {"H": 0.071, "D": 0.05}}}, "electrons_in_HSE06": {"gap of amorphous InGaZnO₄, eV": 2.62, "start": {"iao_charges": {"H271": -0.02, "H272": 0.14, "Al154": 1.29, "Al161": 1.36, "Al156": 1.27, "Al174": 1.33}}, "top": {"iao_charges": {"H271": -0.13, "H272": -0.04, "Al154": 1.18, "Al161": 1.27, "Al156": 1.27, "Al174": 1.34}, "hirshfeld_spins": {"H272": 0.26, "Al154": 0.14, "H271": 0.14, "Al161": 0.12}}, "end": {"iao_charges": {"H271": -0.26, "H272": -0.28, "Al154": 1.2, "Al161": 1.28, "Al156": 1.28, "Al174": 1.33}, "localised orbitals over the valence edge of amorphous InGaZnO₄": [{"eV": 0.41, "spin": "both", "filling": 1.0, "largest_shares": {"H272": 0.34, "O71": 0.13, "H271": 0.12, "O244": 0.06}}]}}, "ends_in_r²SCAN": {"start": [{"atom": "H271", "bonds_angstrom": {"H272": 0.757}}, {"atom": "H272", "bonds_angstrom": {"H271": 0.757}}, {"atom": "Al154", "bonds_angstrom": {"O215": 1.761, "O205": 1.763, "O98": 1.886, "O210": 1.887, "O62": 1.979}}, {"atom": "Al161", "bonds_angstrom": {"O255": 1.783, "O244": 1.797, "O217": 1.804, "O71": 1.828}, "bond_angles_degrees": [97.3, 98.2, 106.2, 109.8, 113.3, 132.3]}, {"atom": "Al156", "bonds_angstrom": {"O239": 1.752, "O212": 1.787, "O228": 1.804, "O196": 1.841, "O210": 1.979}}, {"atom": "Al174", "bonds_angstrom": {"O196": 1.728, "O270": 1.746, "O217": 1.785, "O98": 1.82}, "bond_angles_degrees": [90.0, 104.2, 104.3, 111.2, 118.0, 122.2]}], "end": [{"atom": "H271", "bonds_angstrom": {"Al154": 1.611}}, {"atom": "H272", "bonds_angstrom": {"Al165": 1.627, "Al161": 1.747}, "bond_angles_degrees": [103.9]}, {"atom": "Al154", "bonds_angstrom": {"H271": 1.611, "O205": 1.753, "O215": 1.774, "O210": 1.882, "O98": 2.08}}, {"atom": "Al161", "bonds_angstrom": {"H272": 1.747, "O217": 1.837, "O244": 1.849, "O255": 1.858, "O71": 1.876}}, {"atom": "Al156", "bonds_angstrom": {"O239": 1.784, "O196": 1.827, "O228": 1.836, "O212": 1.839, "O210": 2.118}}, {"atom": "Al174", "bonds_angstrom": {"O196": 1.734, "O217": 1.775, "O270": 1.781, "O98": 1.887}, "bond_angles_degrees": [86.7, 108.3, 108.7, 109.5, 112.0, 124.8]}]}, "near_atoms_in_r²SCAN_angstrom": {"start": {"H272": [0.18, -0.48, -0.95], "H271": [0.11, 0.25, -0.74], "Al161": [-1.67, 0.32, 0.88], "O71": [-1.58, -1.4, 0.25], "O212": [2.15, 0.4, 0.7], "O244": [-0.43, 0.57, 2.15], "Al156": [2.13, 0.75, -1.05], "Al165": [1.27, -0.07, 2.2], "O217": [-1.49, 1.92, 0.07], "Al174": [-0.3, 2.68, -1.02], "O251": [0.67, -1.93, 2.05], "Al154": [-0.25, 0.22, -3.1], "O196": [1.4, 2.42, -0.84], "Al159": [-0.98, -2.63, 1.65], "O228": [2.79, -0.81, -1.67], "O205": [0.46, -1.38, -2.94], "O210": [1.52, 0.86, -2.93], "O98": [-0.69, 2.0, -2.66], "O255": [-3.33, 0.26, 1.52], "O222": [2.14, 1.67, 2.84], "O215": [-1.92, -0.16, -3.54], "O239": [3.69, 1.48, -1.33], "Al171": [2.39, -0.69, -3.53], "O97": [1.73, -0.71, 3.97], "Al151": [-2.68, 3.42, 0.56], "Al191": [-3.53, -0.95, 2.8], "Al189": [3.21, 3.15, -0.93], "O270": [-0.84, 4.26, -1.54], "O236": [-1.3, 4.38, 1.2], "Al182": [1.12, 2.24, -4.03], "Al176": [4.69, -0.01, -1.71], "O62": [-0.03, 1.05, -4.89], "Al157": [-1.14, 3.78, -3.33], "Al192": [-1.88, 1.08, -4.9], "O82": [4.18, -0.04, -3.79], "O216": [-1.72, -0.24, -6.21], "Al149": [3.51, -0.32, -6.34]}, "top, those over 0.1 Å from the start": {"H272": [0.0, 0.0, 0.0], "H271": [0.04, 0.15, -1.09], "Al161": [-1.56, 0.32, 0.82], "O71": [-1.7, -1.47, 0.3], "O244": [-0.47, 0.6, 2.26], "Al154": [-0.22, 0.18, -2.87], "O205": [0.54, -1.42, -3.08], "O98": [-0.69, 2.06, -2.78], "Al176": [4.67, -0.02, -1.58], "O62": [-0.01, 1.15, -5.04], "Al192": [-1.82, 1.09, -4.81], "O82": [4.13, -0.05, -4.1], "Al149": [3.55, -0.32, -6.24]}, "end, those over 0.1 Å from the start": {"H272": [0.0, -0.35, 0.29], "H271": [0.06, 0.45, -1.25], "Al161": [-1.56, 0.25, 0.8], "O71": [-1.83, -1.55, 0.33], "O244": [-0.52, 0.58, 2.29], "Al156": [1.98, 0.78, -1.1], "Al165": [0.9, -0.3, 1.64], "Al174": [-0.37, 2.55, -1.15], "O251": [0.59, -2.05, 2.06], "Al154": [-0.22, 0.11, -2.81], "O196": [1.35, 2.49, -0.95], "Al159": [-1.11, -2.74, 1.65], "O228": [2.75, -0.76, -1.75], "O205": [0.53, -1.45, -3.05], "O210": [1.46, 0.89, -3.15], "O98": [-0.9, 2.08, -2.9], "O255": [-3.27, 0.34, 1.53], "O222": [2.4, 1.78, 3.06], "O215": [-1.83, -0.19, -3.49], "Al171": [2.31, -0.7, -3.62], "O97": [1.69, -0.72, 4.1], "Al182": [1.11, 2.22, -4.29], "Al176": [4.64, 0.01, -1.58], "O62": [-0.1, 1.24, -5.19], "Al157": [-1.06, 3.92, -3.36], "Al192": [-1.77, 1.39, -4.47], "O82": [4.1, -0.03, -4.17], "O216": [-1.72, -0.43, -6.24], "Al149": [3.5, -0.31, -6.23]}}, "run_times": ["r²SCAN relaxation in our DFT code (270 atoms): 71 s on 16 vCPUs (AMD EPYC).", "r²SCAN single point with a search for lower states in our DFT code, 5 runs (269 to 271 atoms): 135 to 601 s each on 16 vCPUs (AMD EPYC).", "sketches of the reaction's routes from a model of springs: 5 s on 2 vCPUs (AMD EPYC).", "searches for saddles and their ends with a learned potential, and not DFT (271 atoms): 78 s on one shared H100.", "r²SCAN single point in our DFT code, 4 runs (271 atoms): 57 to 122 s each on 16 vCPUs (AMD EPYC, Intel Xeon).", "r²SCAN relaxation of a reaction's end in our DFT code, 5 runs (269 to 271 atoms): 106 to 651 s each on 16 vCPUs (AMD EPYC).", "search of the reaction's routes with the learned potential PET-MAD (271 atoms): 1,410 s on 16 vCPUs (Intel Xeon).", "r²SCAN elastic band in our DFT code (271 atoms): 2,077 s on 16 vCPUs (AMD EPYC).", "HSE06 single point with a search for lower states in our DFT code, 3 runs (269 to 271 atoms): 36 to 53 s each on one H200.", "HSE06 single point with a search for lower states in our DFT code, 2 runs (271 atoms): 39 to 40 s each on one H100.", "HISS single point with a search for lower states in our DFT code, 4 runs (270 to 271 atoms): 49 to 66 s each on one H200.", "HISS single point with a search for lower states in our DFT code (269 atoms): 54 s on one H100.", "RPBE single point with a search for lower states in our DFT code, 5 runs (269 to 271 atoms): 80 to 300 s each on 16 vCPUs (AMD EPYC).", "r²SCAN+rVV10 single point with a search for lower states in our DFT code, 5 runs (269 to 271 atoms): 106 to 430 s each on 16 vCPUs (AMD EPYC).", "r²SCAN displacements of hydrogen in our DFT code, 3 runs (271 atoms): 364 to 649 s each on 16 vCPUs (AMD EPYC)."]}